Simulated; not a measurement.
{"formula": "MnPdSi", "space_group": "P-62m", "property": "magnetic moments under pressure", "method": {"name": "r²SCAN, from cells of slightly less and more volume with the shape and atoms relaxed, at 0 K", "program": "dft", "known_error": "In our tests of r²SCAN on three strongly magnetic metals, the net moment's fall with pressure was within 12% of the measured one in two of them, but three times too small in YFe₂, and in 29 crystals whose d ln m/d ln V was 1 or more, another meta-GGA found no magnetic order in half, and typically differed by a factor of two in the rest."}, "notes": ["r²SCAN can give V, Cr or Mn moments that are too large, or that the real metal lacks, and may then make it far too soft. In one test, on ten metals in which a third or more of the atoms were of those elements and had at least 1 μB, three bulk moduli were 24 to 43% below the measured ones, and the rest within 18%.", "The remaining notes are on the crystal's structure and ground state.", "r²SCAN can give a metal moments that are too large, or that the real one lacks, and can choose the wrong order.", "r²SCAN's large moments on Mn made several metals' volumes over 5% too large in our tests."], "caution": "The crystal's structure or ground state is in some doubt; see the notes after the results.", "structure": {"cell": {"a": 6.395, "c": 3.632}, "sites": [["Mn", "3f", 0.4115, 0, 0], ["Pd", "3g", 0.7419, 0, 0.5], ["Si", "1a", 0, 0, 0], ["Si", "2d", "1/3", "2/3", 0.5]], "relaxed_in": "r²SCAN", "starting_structure": "a calculated one from the Alexandria database"}, "values": {"log_moment_slope_with_log_volume": 0.63, "hydrostatic_bulk_modulus_GPa": 142}, "ground_state": {"method": "r²SCAN", "program": "dft", "energy_above_hull_meV_per_atom": 1, "magnetic_order": "antiferromagnetic"}, "notes_on_the_results": {"notes": ["With 2% less and more volume (steps of 0.02 in ln V), and the shape and atoms relaxed, in the same magnetic order, the pressure changes by +2.98 and −2.70 GPa, which is a bulk modulus of 142 GPa. Each 1% of volume changes a by 0.29% and c by 0.43%.", "The integral of the spin density's size, which is 1.41 μB per atom, changes by −1.26% when squeezed and by +1.24% when stretched, so d ln m/d ln V is 0.63.", "The remaining notes are on the crystal's structure and ground state.", "In its magnetic order, a distortion shifts atoms by up to 0.01 Å, which is averaged out in the structure that is given."]}, "run_times": {"this_property": ["r²SCAN relaxation in a fixed cell, 7 runs (36 atoms, 256 k-points, spin-polarised): from 66 s (1 step) to 4.0 min (4 steps) on 16 vCPUs, summing to 16 min."]}}